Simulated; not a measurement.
{"formula": "MgPdAgGa", "space_group": "F-43m", "property": "Bader charges", "method": {"name": "r²SCAN, with Bader's analysis of the density", "program": "our DFT code", "known_error": "In our tests on over 100 crystals, our DFT code's and VASP's mean charges of an element differed by 0.01 e in the median, and by about 0.3 e at most, in perchlorates, where our DFT code's match a calculation with all the electrons."}, "notes": ["A Bader charge is not an oxidation state: in a salt it's usually smaller, and in an alloy it also counts how the atoms share the space.", "Our own script averages the atoms' charges, and gives any maximum of the density on a bond between two like atoms of a non-metal or metalloid to those atoms.", "Electrons between the atoms, as in an electride, count as an atom's unless the density has a maximum there."], "values": {"mean_charges_e": {"Mg": 1.61, "Pd": -1.11, "Ag": -0.64, "Ga": 0.14}, "mean_basin_volumes_Å3": {"Mg": 5.5, "Pd": 22.0, "Ag": 20.3, "Ga": 15.5}}, "structure": {"cell": {"a": 6.327}, "sites": [["Mg", "4a", 0, 0, 0], ["Pd", "4c", 0.25, 0.25, 0.25], ["Ag", "4d", 0.75, 0.75, 0.75], ["Ga", "4b", 0.5, 0.5, 0.5]], "relaxed_in": "r²SCAN", "starting_structure": "a calculated one from the Open Quantum Materials Database"}, "ground_state": {"method": "r²SCAN", "program": "our DFT code", "energy_above_hull_meV_per_atom": 40, "magnetic_order": "none"}, "run_times": {"this_property": ["Our DFT code, r²SCAN single point with Bader charges (4 atoms, 15×15×15 k-mesh): 13 s on 4 vCPUs (AMD EPYC)."]}}